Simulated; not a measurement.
{"formula": "Mg4PdAg3", "space_group": "P4/mmm", "property": "relaxed structure and formation energy", "method": {"name": "r²SCAN", "program": "dft", "known_error": "On alloys and other crystals with few anions or none in our tests, it missed measured formation enthalpies by 0.05 eV per atom and volumes by 1.5% on average. Its competing phases and elements may have used any of our builds. Put on one zero, their energies agreed within 0.13 meV per atom in nine of ten, but about one magnetic run in fifty ended in another state."}, "notes": ["A learned potential took the relaxation's first steps, and DFT finished it. No distortion of lower symmetry was looked for, except any that an order of spins or orbitals brings, so the crystal may be unstable against one.", "The hull is built from a list of measured and predicted phases of these elements, in the same method. Most of those were relaxed by a learned potential and then loosely by DFT, which in a few left the potential's cell as it was.", "In our tests the cohesive energies of 22 transition metals missed by 0.4 eV per atom on average, and a compound carries its elements' errors in proportion.", "The states at the Fermi level are averaged over about 0.1 eV.", "A label such as Mg1 counts that element's sites, in the structure's order.", "The formation energy is relative to hcp Mg, fcc Pd (ferromagnetic in r²SCAN, unlike the real metal; the moments lower that metal by about 10 meV per Pd atom) and fcc Ag.", "Our list of phases has no other structure of this formula, so none was compared."], "structure": {"cell": {"a": 3.255, "c": 13.183}, "sites": [["Mg", "2g", 0, 0, 0.114], ["Mg", "2g", 0, 0, 0.3713], ["Pd", "1c", 0.5, 0.5, 0], ["Ag", "1d", 0.5, 0.5, 0.5], ["Ag", "2h", 0.5, 0.5, 0.2424]], "relaxed_in": "r²SCAN", "before_relaxation": {"source": "a calculated one from the Alexandria database", "space_group": "P4/mmm", "cell": {"a": 3.223, "c": 13.821}, "sites": [["Mg", "2g", 0, 0, 0.1129], ["Mg", "2g", 0, 0, 0.3712], ["Pd", "1c", 0.5, 0.5, 0], ["Ag", "1d", 0.5, 0.5, 0.5], ["Ag", "2h", 0.5, 0.5, 0.2426]]}}, "values": {"formation_energy_eV_per_atom": -0.338, "energy_above_hull_meV_per_atom": 1, "cohesive_energy_eV_per_atom": 2.78, "band_gap_eV": 0.0, "states_at_fermi_level_per_eV_per_atom": 0.28, "unenhanced_sommerfeld_coefficient_mJ_per_K2_per_mol_of_atoms": 0.65, "density_g_per_cm3": 6.27, "volume_Å3_per_atom": 17.45, "magnetic_order": "none", "dimensions_of_bonding": 3, "is_polar": false, "nearest_neighbours_Å": {"Mg–Pd": 2.75, "Mg–Ag": 2.86}, "neighbours": {"Mg1": "4 Pd at 2.75 Å, 4 Ag at 2.86 Å and 5 Mg (1 at 3.01 and 4 at 3.25 Å)", "Mg2": "8 Ag at 2.86 Å and 4 Mg at 3.25 Å", "Pd": "8 Mg at 2.75 Å and 2 Ag at 3.20 Å", "Ag1": "8 Mg at 2.86 Å and 4 Ag at 3.25 Å", "Ag2": "8 Mg at 2.86 Å, 1 Pd at 3.20 Å and 4 Ag at 3.25 Å"}, "shortest_distances_of_other_pairs_Å": {"Pd–Pd": 3.25}, "lowest_mixture_of_other_formulas": [{"formula": "Mg3PdAg2", "space_group": "P4/mmm", "share_of_atoms": 0.75, "formation_energy_eV_per_atom": -0.381, "structure_is_from": "Alexandria"}, {"formula": "MgAg", "space_group": "Pm-3m", "share_of_atoms": 0.25, "formation_energy_eV_per_atom": -0.211, "structure_is_from": "the Materials Project"}], "energy_above_that_mixture_meV_per_atom": 1}, "notes_on_the_results": {"notes": ["The relaxed crystal is itself among the listed phases, one from Alexandria.", "No lower state came from starting with parallel spins."]}, "run_times": {"relaxation_and_ground_state": ["The learned potential PET-MAD, first guess at the structure, which DFT may not use (8 atoms): 11 s on 4 vCPUs (AMD EPYC).", "r²SCAN single point, 5 runs (8 atoms): from 7 s (256 k-points, light settings) to 13 s (676 k-points) on 4 vCPUs, summing to 54 s.", "r²SCAN relaxation (8 atoms, 256 k-points, 5 steps): 12 s on 4 vCPUs (Intel Xeon).", "r²SCAN single point with band energies (8 atoms, 288 k-points, bands at 169 k-points): 21 s on 4 vCPUs (Intel Xeon).", "Together these used 6.5 vCPU-minutes."]}}